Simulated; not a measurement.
{"step": "SiH2Cl2* → SiHCl2* + H*", "covered_by": "Me-amd*, 4 in the cell, or 2.7 a nm²", "abbreviations": {"Me-amd": "N,N'-dimethylacetamidinate, C4H9N2"}, "face": "CoSi₂(111)", "about": "Part of a network of reactions for the thermal atomic layer deposition of CoSi2 on itself. The slab was cut from the crystal at rev-vdW-DF2's lattice (a = 5.349 Å), and is 10.7 Å thick, with its lowest 50% of atoms held and Si outermost. In rev-vdW-DF2 it had the lowest surface energy of 18 endings of 9 low-index faces that aren't polar, each in its smallest cell, at chemical potentials midway between those of the film's equilibria with its two neighbouring solids. In rev-vdW-DF2's tests of this slab with Cl, CO and an adatom, a finer k-mesh than the energies' moved an energy of adsorption by up to 0.02 eV (1.6%), a wider cell (where the site was the same) by 0.01 eV (1.2%), and more held layers by 0.09 eV (7.5%), where the percentages are of those energies' mean size.", "method": "Plane-wave PAW DFT in our DFT code. rev-vdW-DF2 made the structures and vibrations, from starts that learned potentials proposed, and r²SCAN+rVV10, optB88-vdW and RPBE are single points on those structures. optB88-vdW is close kin to rev-vdW-DF2, so their agreement shows little. RPBE has no dispersion, so it binds large fragments too weakly, to the slab and to each other. A star marks what is adsorbed. Energies are electronic, with no zero-point energy unless they say so. PET-MAD ran with D3 dispersion. The slab is Co48Si96, with its lowest 72 atoms held, in a cell of 1.49 nm² by 30 Å, with a dipole correction. Its k-mesh is 2×2 shifted for structures and 3×3 shifted for energies, which are extrapolated from a Gaussian smearing of 0.2 eV. Each energy had a search for lower electronic states. rev-vdW-DF2's also tested for a magnet, and the other methods have spin only where it found one. In a bond or a structure the slab's atoms are marked (s) and the layer's (l), and z is from the slab's highest atom under the layer alone. Atoms count as bonded within 1.22 times the sum of their covalent radii plus 0.1 Å, and hollows of different stacking aren't told apart. Wavenumbers are with the slab held still, so by the reduced mass the stretch of a bond to one of its atoms is too low, by up to about half where that atom is much the lighter. The layer is held still too, so the stretch of a heavy atom's bond to one of its light atoms can be several times too low. The layer's copies are spectators, and whatever the equation names is added to them. Every structure has that same count, which stay whole on the slab but are arranged anew, and its energy is taken against the layer alone, as its own search arranged it, which needn't be the lowest way. What is added can squeeze the spectators into the rest of a small cell, which can cost more than on a wide face at this coverage. Only a metal atom that is added, bare or in a complex, may bond to spectators, and not if one of its ligands is their like. Any other bond to one counts as another species, and so as another step. Whether such a layer would form, or last at a process's temperature, isn't tested here. Each reactant and product is at its lowest found, in a cell of its own with the whole layer. But SiH2Cl2* was sought by landing the free molecule, so a lower form may lie behind a barrier. A path may pass through such a form, and the values still count from the given one.", "the_layer_alone_in_rev-vdW-DF2": {"copies_by_their_bonds": {"N to 1 Co; N to 1 Si": 3, "N to 1 Co and 1 Si; N to 1 Si": 1}}, "search": "The learned potential PET-MAD began 18 scans and 40 guesses with the bonds half made, tried tops in 160 further arrangements of the spectators, and refined the lowest. DFT tried 3 of its lowest paths, and a lower one may exist. Moves between sites, of the spectators too, are taken to be faster than the step.", "known_errors": ["Against 15 barriers of small molecules on Ru, Rh, Ir and NiAl, derived from measurements (three are those of functionals that match molecular beams, one of them RPBE), the mean absolute error was 0.41 eV (46% of the mean size) in rev-vdW-DF2, 0.50 (55%) in r²SCAN+rVV10, 0.35 (39%) in optB88-vdW and 0.16 (18%) in RPBE. On average rev-vdW-DF2 put the 7 from the gas 0.56 eV (77%) too low, the 5 splittings on the surface 0.29 eV (31%) too low and the 3 recombinations 0.28 eV (22%) too high. In rev-vdW-DF2, 29 differences between them of over 0.2 eV (0.87 on average) were 58% off, and 86% had the right sign. So rev-vdW-DF2 missed our pass mark (0.2 eV and 25%, with differences under 50% off and 85% right in sign). RPBE met it. Trends between faces are barely tested. No measured case had a halogen, a precursor or a large ligand, or was on Mo or a silicide.", "That check is of clean faces. Among spectators only two values were checked, water's binding among O on Ru and CO's barrier to burning among O on Rh (with 0.44 of a layer, against the measured 0.5), and the mean absolute error was 0.18 eV (20% of the mean size) in rev-vdW-DF2, 0.33 (37%) in r²SCAN+rVV10, 0.18 (21%) in optB88-vdW and 0.27 (30%) in RPBE. These are too few for a pass.", "A lower arrangement may exist. A fragment that is no step's reactant has seldom had such a start.", "Of 161 random states and tops on covered faces, a search twice as long from another seed found one lower by over 0.1 eV for 29 (18%), by 1.12 eV at most, and only a higher one for 25. It found one for 1 of the 2 that had none.", "In 14 random cases with no spin in the narrower cells, VASP's r²SCAN+rVV10 gave the saddles' heights over their two ends within 0.008 eV of this program's on average (1.0% of their mean size), and 0.04 eV at worst."], "outcome": "The top is a saddle that was converged on DFT's forces, with a negative curvature along its mode. DFT relaxations from its two sides gave the structures before and after it. Those could stop at 0.05 eV/Å, so either may be a shelf and no true minimum.", "top_above_the_reactants_eV": {"covered": {"rev-vdW-DF2": 0.15, "r²SCAN+rVV10": 0.2, "optB88-vdW": 0.18, "RPBE": 0.41, "range": "0.26 eV, 111% of their mean size (0.05 eV without RPBE)"}, "clean": {"rev-vdW-DF2": 0.35, "r²SCAN+rVV10": 0.26, "optB88-vdW": 0.4, "RPBE": 0.36}}, "top_above_the_free_molecule_eV": {"covered": {"rev-vdW-DF2": -0.62, "r²SCAN+rVV10": -0.41, "optB88-vdW": -0.84, "RPBE": 0.78, "range": "1.62 eV, 245% of their mean size (0.43 eV without RPBE)", "signs": "differ, but only by RPBE's"}, "clean": {"rev-vdW-DF2": -0.01, "r²SCAN+rVV10": -0.1, "optB88-vdW": -0.04, "RPBE": 0.55}}, "top_above_the_products_eV": {"covered": {"rev-vdW-DF2": 0.8, "r²SCAN+rVV10": 1.04, "optB88-vdW": 0.75, "RPBE": 0.69, "range": "0.35 eV, 43% of their mean size (0.29 eV without RPBE)"}, "clean": {"rev-vdW-DF2": 1.39, "r²SCAN+rVV10": 1.54, "optB88-vdW": 1.28, "RPBE": 1.13}}, "reaction_energy_eV": {"covered": {"rev-vdW-DF2": -0.65, "r²SCAN+rVV10": -0.84, "optB88-vdW": -0.57, "RPBE": -0.28, "range": "0.56 eV, 96% of their mean size (0.27 eV without RPBE)", "signs": "agree"}, "clean": {"rev-vdW-DF2": -1.04, "r²SCAN+rVV10": -1.28, "optB88-vdW": -0.88, "RPBE": -0.76}}, "rise_of_the_top_from_the_clean_face_eV": {"rev-vdW-DF2": -0.61, "r²SCAN+rVV10": -0.31, "optB88-vdW": -0.8, "RPBE": 0.24, "range": "1.04 eV, 212% of their mean size (0.49 eV without RPBE)", "signs": "differ, but only by RPBE's"}, "rates": {"about": "By transition-state theory, at kT/h over the highest in free energy of the top and the two sides, with no tunnelling, diffusion or count of equivalent paths. Where two fragments meet, a constant is per site, and is to be multiplied by both coverages. The adsorbate's atoms vibrate harmonically on a rigid slab, with imaginary modes and those under 50 cm⁻¹ raised to that, which understates the entropy of what is loosely bound. They leave out the layer's own vibrations and the entropy of its arrangements.", "°C": [200, 300, 400], "forward": {"rev-vdW-DF2_zero_point_change_to_the_top_eV": -0.07, "rev-vdW-DF2_prefactor_over_the_top_at_300_°C_per_s": "8.7e+11", "log10_rate_constant_per_s": {"rev-vdW-DF2": [11.1, 11.2, 11.4], "r²SCAN+rVV10": [10.5, 10.8, 11.0], "optB88-vdW": [10.7, 11.0, 11.1], "RPBE": [8.2, 8.9, 9.4], "range": [2.9, 2.3, 2.0], "range_without_RPBE": [0.6, 0.4, 0.4]}}, "backward": {"rev-vdW-DF2_zero_point_change_to_the_top_eV": -0.04, "rev-vdW-DF2_prefactor_over_the_top_at_300_°C_per_s": "8.3e+12", "log10_rate_constant_per_s": {"rev-vdW-DF2": [4.7, 6.2, 7.2], "r²SCAN+rVV10": [2.1, 4.1, 5.4], "optB88-vdW": [5.2, 6.6, 7.6], "RPBE": [5.9, 7.2, 8.1], "range": [3.8, 3.1, 2.7], "range_without_RPBE": [3.1, 2.5, 2.2]}}, "from_the_gas": {"about": "Of an ideal gas that is trapped at every collision, and then either leaves or takes this step, on 15 sites a nm². It assumes a free way to where the path begins, which may be a ready hole in the layer, so the real chance may be orders of magnitude lower.", "collisions_per_site_and_s_at_10_Pa": [8000.0, 7300.0, 6700.0], "log10_chance_per_collision_if_the_way_in_is_free": {"rev-vdW-DF2": [0.0, 0.0, -0.1], "r²SCAN+rVV10": [-0.2, -0.5, -0.8], "optB88-vdW": [0.0, 0.0, 0.0], "RPBE": [-12.4, -10.8, -9.7], "range": [12.4, 10.8, 9.7], "range_without_RPBE": [0.2, 0.5, 0.8]}}}, "in_rev-vdW-DF2": {"apart": {"SiH2Cl2*": "no bond to the slab", "SiHCl2*": "Si to 1 Si", "H*": "H to 1 Co and 1 Si"}, "along_the_path": {"before": {"eV_against_the_top_on_the_structures_mesh": -0.14, "parting_Si2–H4_Å": 1.48, "bonded": "no bond to the slab"}, "top": {"eV_against_the_top_on_the_structures_mesh": 0.0, "parting_Si2–H4_Å": 1.57, "bonded": "Si to 1 Si"}, "after": {"eV_against_the_top_on_the_structures_mesh": -0.46, "parting_Si2–H4_Å": 3.32, "bonded": "Si to 1 Si; H to 1 Si"}}, "at_the_top": {"bonds_to_the_slab_Å": {"Si2–Si(s)": [2.58]}, "own_bonds_Å": {"Cl1–Si2": 2.3, "Si2–H3": 1.49, "Si2–H4": 1.57, "Si2–Cl5": 2.19}, "bader_charge_e": -0.57, "bader_charges_e": {"Cl1": -0.75, "Si2": 2.11, "H3": -0.64, "H4": -0.55, "Cl5": -0.74}, "work_function_eV": {"the_layer_alone": 2.35, "with_it": 3.41}, "wavenumbers_cm-1": "83i 66 78 102 115 159 204 239 257 405 723 754 894 1558 2131", "to_the_nearest_spectators_Å": ["Cl5–H(l) 2.52", "Cl5–H(l) 2.65", "Cl1–H(l) 2.76"], "structure_Å": "Cl1 0.00 0.00 4.20; Si2 -0.61 1.12 2.29; H3 -2.08 0.87 2.44; H4 0.08 -0.06 1.53; Cl5 -0.31 3.03 3.32; Si(s) -0.60 2.21 -0.05; H(l) -2.19 4.70 3.11; H(l) 1.64 4.80 3.11; H(l) -1.77 -1.80 3.07"}}, "notes": ["Some of the clean face's values are from a cell of another width.", "On the clean face, the saddle's mode hardly changes the reacting Si–H distance, so it's mainly another motion, such as a turn, a slide or an approach to the slab.", "The two faces' tops are bound in unlike ways, so their difference includes a change of path.", "In RPBE the reactant lies above the free molecule at this structure, so barriers and rates from that state mean little there."], "doubts": ["The barrier to getting through the layer from the gas has no estimate here, and may be what limits this step."], "run_times": ["a search for a fragment's layers with the learned potential PET-MAD (249 atoms): 7,604 s on 16 vCPUs (AMD EPYC).", "anneals by molecular dynamics, and relaxations with a learned potential, and not DFT (204 atoms): 134 s on one shared H100.", "relaxations with a learned potential, and not DFT (204 atoms): 2 s on one shared H100.", "rev-vdW-DF2 relaxation of a slab in our DFT code, 4 runs (204 atoms): 276 to 642 s each on 16 vCPUs (AMD EPYC).", "rev-vdW-DF2 single point on a slab in our DFT code, with a search for lower electronic states, 2 runs (204 to 209 atoms): 319 to 492 s each on 32 vCPUs (AMD EPYC, Intel Xeon).", "a search for a fragment's poses with the learned potential PET-MAD (149 atoms): 615 s on 16 vCPUs (AMD EPYC).", "a search for a step's saddles with the learned potential PET-MAD, 2 runs (149 to 209 atoms): 3,892 to 8,224 s each on 16 vCPUs (AMD EPYC, Intel Xeon).", "a search for a fragment's poses among spectators with the learned potential PET-MAD (209 atoms): 1,028 s on 16 vCPUs (Intel Xeon).", "rev-vdW-DF2 search for a saddle and its ends in our DFT code, with the learned potential PET-MAD choosing the steps (209 atoms): 3,944 s on 16 vCPUs (Intel Xeon).", "r²SCAN+rVV10 single point on a slab in our DFT code, with a search for lower electronic states, 2 runs (204 to 209 atoms): 687 to 1,052 s each on 32 vCPUs (Intel Xeon).", "optB88-vdW single point on a slab in our DFT code, with a search for lower electronic states, 2 runs (204 to 209 atoms): 61 to 76 s each on 32 vCPUs (AMD EPYC).", "RPBE single point on a slab in our DFT code, with a search for lower electronic states, 2 runs (204 to 209 atoms): 142 s each on 32 vCPUs (Intel Xeon).", "rev-vdW-DF2 single point on a slab in our DFT code, with a search for lower electronic states (204 atoms): 116 s on 16 vCPUs (Intel Xeon).", "rev-vdW-DF2 force constants of an adsorbate by finite differences in our DFT code (209 atoms): 1,203 s on 16 vCPUs (Intel Xeon)."]}